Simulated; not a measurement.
{"formula": "CuV2Se2S2", "space_group": "F-43m", "property": "band gap", "method": {"name": "HSE06, without phonons or spin–orbit coupling", "program": "dft", "known_error": "In our tests HSE06 left no gap in two magnets that are measured to have one of about 1 eV or more."}, "notes": ["The remaining notes are on the crystal's structure and ground state.", "Without a U, r²SCAN can turn an insulating sulfide or selenide with moments into a metal, as r²SCAN did GaV₄S₈ in our tests, though most such metals had no gap in HSE06 either.", "r²SCAN can give a metal moments that are too large, or that the real one lacks, and can choose the wrong order."], "structure": {"cell": {"a": 10.09}, "sites": [["Cu", "4a", 0, 0, 0], ["Cu", "4c", 0.25, 0.25, 0.25], ["V", "16e", 0.6114, 0.6114, 0.6114], ["Se", "16e", 0.8659, 0.8659, 0.8659], ["S", "16e", 0.3782, 0.3782, 0.3782]], "relaxed_in": "r²SCAN", "starting_structure": "a calculated one, made by putting other elements into a structure from the Materials Project or the Crystallography Open Database and relaxing it with the learned potential PET-OMat"}, "values": {"band_gap_eV": 0.0}, "ground_state": {"method": "r²SCAN", "program": "dft", "energy_above_hull_meV_per_atom": 19, "band_gap_eV": 0.0, "magnetic_order": "ferromagnetic"}, "notes_on_the_results": {"notes": ["The valence and conduction bands overlap, by at least 0.66 eV.", "Neither spin has a gap at the Fermi level in HSE06.", "HSE06 was started in more than one way, since it can stay in whichever state of an open shell it begins with.", "The run that is given began from a filling of the orbitals that a search in PBEsol+U had found, with a U on the d or f orbitals in its semilocal first stage alone.", "It ends 0.6 meV per atom below the state that HSE06 reaches from r²SCAN's moments alone, on the same structure.", "Its orbitals have less symmetry than the structure, which wasn't relaxed in that state.", "Another state of the electrons lies only 0.6 meV per atom above this one in HSE06, and has a gap of about 0.3 eV, so the result hangs on a very small difference in energy."]}, "run_times": {"this_property": ["HSE06 single point with band energies, 2 runs (14 atoms, 4×4×4 k-mesh, bands at 1 k-point, spin-polarised): 68 s to 3.7 min each on 16 vCPUs (AMD EPYC).", "PBEsol+U single point (14 atoms, 2×2×2 k-mesh, spin-polarised): 9 s on 4 vCPUs (AMD EPYC).", "PBEsol+U search for the lowest filling of the orbitals (14 atoms, 2×2×2 k-mesh, spin-polarised, light settings): 3.6 min on 4 vCPUs (AMD EPYC).", "PBEsol+U single point, 3 runs (14 atoms, 2×2×2 k-mesh, spin-polarised): 8 to 14 s each on 4 vCPUs (AMD EPYC), summing to 35 s.", "Together these used 94 vCPU-minutes."]}}